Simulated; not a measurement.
{"step": "Al(CH3CH(CH2)CH3)3Cl* → Al(CH3CH(CH2)CH3)3* + Cl*", "abbreviations": {"CH3CH(CH2)CH3": "isobutyl, C4H9"}, "face": "RhAl(110)", "about": "Part of a network of reactions for the thermal atomic layer deposition of RhAl on itself. The slab was cut from the crystal at rev-vdW-DF2's lattice (a = 2.990 Å), and is 6.4 Å thick, with its lowest 50% of atoms held and Al and Rh outermost. In rev-vdW-DF2 it had the lowest surface energy of 8 endings of 5 low-index faces that aren't polar, each in its smallest cell, at chemical potentials midway between those of the film's equilibria with its two neighbouring solids. In rev-vdW-DF2's tests of this slab with Cl, CO and an adatom, a finer k-mesh than the energies' moved an energy of adsorption by up to 0.04 eV (2.3%), a wider cell (where the site was the same) by 0.009 eV (0.5%), and more held layers by 0.06 eV (3.7%), where the percentages are of those energies' mean size.", "method": "Plane-wave PAW DFT in our DFT code. rev-vdW-DF2 made the structures and vibrations, from starts that learned potentials proposed, and r²SCAN+rVV10, optB88-vdW and RPBE are single points on those structures. optB88-vdW is close kin to rev-vdW-DF2, so their agreement shows little, and RPBE has no dispersion, so it binds large fragments too weakly. A star marks what is adsorbed. Each fragment is alone in its cell on a clean face, where a film that grows is crowded and rough. Energies are electronic, with no zero-point energy unless they say so. The slab is Al56Rh56, with its lowest 56 atoms held, in a cell of 1.77 nm² by 27.5 Å, with a dipole correction. Its k-mesh is 2×2 shifted for structures and 2×2 shifted for energies, which are extrapolated from a Gaussian smearing of 0.2 eV. Each energy had a search for lower electronic states. rev-vdW-DF2's also tested for a magnet, and the other methods have spin only where it found one. Wavenumbers are with the slab held still, so by the reduced mass the stretch of a bond to one of its atoms is too low, by up to about half where that atom is much the lighter. Reactants and products are each at their lowest found, and apart, from runs that aren't among those timed here. For a metal complex that any cycle doses, a whole silane, H2, O2, O3 and N2O, that is only among the forms in which it lands from the gas. Atoms count as bonded within 1.22 times the sum of their covalent radii plus 0.1 Å, and hollows of different stacking aren't told apart.", "search": "The learned potential PET-MAD began 18 scans and 40 guesses with the bonds half made, and refined the lowest, which it also tried at 24 other places. Another learned potential climbed from 32 copies of the lowest tops. DFT tried 3 of the lowest paths, and a lower one may exist. Moves between sites and conformers are taken to be faster than the step. One calculator jumped between all these structures, which is the likely cause of any warning on its trajectory's energy.", "known_errors": ["Against 15 barriers of small molecules on Ru, Rh, Ir and NiAl, derived from measurements (three are those of functionals that match molecular beams, one of them RPBE), the mean absolute error was 0.41 eV (46% of the mean size) in rev-vdW-DF2, 0.50 (55%) in r²SCAN+rVV10, 0.35 (39%) in optB88-vdW and 0.16 (18%) in RPBE. On average rev-vdW-DF2 put the 7 from the gas 0.56 eV (77%) too low, the 5 splittings on the surface 0.29 eV (31%) too low and the 3 recombinations 0.28 eV (22%) too high. In rev-vdW-DF2, 29 differences between them of over 0.2 eV (0.87 on average) were 58% off, and 86% had the right sign. So rev-vdW-DF2 missed our pass mark (0.2 eV and 25%, with differences under 50% off and 85% right in sign). RPBE met it. Trends between faces are barely tested. No measured case had a halogen, a precursor or a large ligand, or was on Mo or a silicide.", "In all 26 whole reactions that were checked against tabulated enthalpies (of metal halides, carbonyls and RuO₄), all four methods put the way from the gaseous precursor to the film too far uphill, by a mean 1.6 to 1.9 eV a molecule (47% to 57% of the mean size). Their spread doesn't show this error, and how it's shared among the steps is unknown.", "A random 162 steps were searched again on PET-MAD alone, about three times as hard and from another seed. In rev-vdW-DF2 its top was over 0.1 eV lower (about 14% of a typical barrier) in 24, and that much higher in 11. Only 10 of the lower ones were converged saddles that lead to the products, and those were at most 0.5 eV lower.", "As a test of the program alone, VASP made r²SCAN+rVV10 single points on the same structures for 1099 steps of smaller fragments without spin. Its barriers differed from our DFT code's by a mean 0.004 eV (0.6% of their mean size), and by at most 0.03."], "outcome": "The top is a saddle that was converged on DFT's forces, with a negative curvature along its mode. DFT relaxations from its two sides gave the structures before and after it. Those could stop at 0.05 eV/Å, so either may be a shelf and no true minimum.", "top_above_the_reactants_eV": {"rev-vdW-DF2": 0.42, "r²SCAN+rVV10": 0.47, "optB88-vdW": 0.39, "RPBE": 0.3, "range": "0.17 eV, 43% of their mean size (0.08 eV without RPBE)"}, "reaction_energy_eV": {"rev-vdW-DF2": -0.38, "r²SCAN+rVV10": -0.46, "optB88-vdW": -0.25, "RPBE": 0.0, "range": "0.46 eV, 169% of their mean size (0.21 eV without RPBE)", "signs": "too near zero to tell"}, "rates": {"about": "By transition-state theory, at kT/h over the highest in free energy of the top and the two sides, with no tunnelling, diffusion or count of equivalent paths. Where two fragments meet, a constant is per site, and is to be multiplied by both coverages. The adsorbate's atoms vibrate harmonically on a rigid slab, with imaginary modes and those under 50 cm⁻¹ raised to that, which understates the entropy of what is loosely bound.", "°C": [200, 300, 400], "forward": {"rev-vdW-DF2_zero_point_change_to_the_top_eV": 0.02, "rev-vdW-DF2_prefactor_over_the_top_at_300_°C_per_s": "1.7e+13", "log10_rate_constant_per_s": {"rev-vdW-DF2": [8.6, 9.4, 10.0], "r²SCAN+rVV10": [8.0, 8.9, 9.6], "optB88-vdW": [8.9, 9.7, 10.2], "RPBE": [9.8, 10.5, 10.9], "range": [1.8, 1.6, 1.3], "range_without_RPBE": [0.9, 0.8, 0.6]}}, "backward": {"rev-vdW-DF2_zero_point_change_to_the_top_eV": 0.03, "rev-vdW-DF2_prefactor_over_the_top_at_300_°C_per_s": "1.6e+13", "log10_rate_constant_per_s": {"rev-vdW-DF2": [4.4, 6.0, 7.1], "r²SCAN+rVV10": [3.0, 4.8, 6.0], "optB88-vdW": [6.1, 7.4, 8.2], "RPBE": [9.7, 10.3, 10.8], "range": [6.7, 5.5, 4.8], "range_without_RPBE": [3.1, 2.6, 2.2]}}}, "in_rev-vdW-DF2": {"apart": {"Al(CH3CH(CH2)CH3)3Cl*": "H to 1 Rh (×2); Cl to 1 Al", "Al(CH3CH(CH2)CH3)3*": "Al to 1 Al and 2 Rh; H to 1 Rh (×2); C to 1 Rh", "Cl*": "Cl to 1 Al and 2 Rh"}, "along_the_path": {"before": {"eV_against_the_top_on_the_structures_mesh": -0.05, "parting_Al1–Cl41_Å": 2.63, "bonded": "H to 1 Rh; Cl to 1 Al and 1 Rh"}, "top": {"eV_against_the_top_on_the_structures_mesh": 0.0, "parting_Al1–Cl41_Å": 3.56, "bonded": "Cl to 1 Al and 1 Rh"}, "after": {"eV_against_the_top_on_the_structures_mesh": -0.05, "parting_Al1–Cl41_Å": 4.36, "bonded": "H to 1 Rh; Cl to 1 Al and 2 Rh"}}, "at_the_top": {"bonds_to_the_slab_Å": {"Cl41–Al(s)": [2.34], "Cl41–Rh(s)": [2.57]}, "own_bonds_Å": {"Al1–C2": 1.99, "C2–H4": 1.15, "C2–C5": 1.53, "C5–C7": 1.53, "C5–C11": 1.53, "Al1–C15": 1.99, "C15–C18": 1.54, "C18–C20": 1.53, "C18–C24": 1.54, "Al1–C28": 1.98, "C28–C31": 1.54, "C31–C33": 1.53, "C31–C37": 1.53}, "bader_charge_e": -0.66, "bader_charges_e": {"Al1": 2.21, "C2": -0.66, "C5": 0.09, "C7": 0.02, "C11": 0.01, "C15": -0.67, "C18": 0.08, "C20": 0.01, "C24": 0.01, "C28": -0.69, "C31": 0.09, "C33": 0.01, "C37": 0.02, "Cl41": -0.7}, "work_function_eV": {"clean": 5.02, "with_it": 4.47}, "d_band_centre_of_the_bonded_atoms_when_clean_eV": -1.62, "largest_move_of_a_slab_atom_Å": 0.13, "wavenumbers_cm-1": "20i 15 26 31 43 54 63 66 69 72 78 86 93 110 121 132 138 180 192 212 225 248 255 262 270 280 288 312 338 359 372 376 377 406 444 505 524 569 610 650 655 679 783 788 799 886 891 897 905 915 936 940 941 942 947 957 997 1000 1011 1022 1110 1118 1139 1158 1160 1163 1170 1173 1185 1276 1284 1295 1298 1298 1310 1312 1318 1336 1339 1347 1361 1362 1363 1384 1409 1410 1425 1425 1428 1436 1437 1445 1446 1446 1453 1456 2423 2521 2813 2818 2828 2871 2881 2885 2889 2892 2903 2921 2928 2932 2937 2944 2950 2971 2972 2983 2987 2996 2997 2998 3001 3005 3008", "structure_Å": "Al1 0.00 0.00 3.68; C2 -1.77 0.47 2.89; H3 -1.68 1.55 2.69; H4 -1.66 -0.05 1.87; C5 -3.15 0.16 3.47; H6 -3.92 0.69 2.87; C7 -3.24 0.70 4.90; H8 -2.99 1.78 4.94; H9 -2.55 0.17 5.57; H10 -4.26 0.58 5.31; C11 -3.49 -1.33 3.42; H12 -4.47 -1.53 3.86; H13 -2.74 -1.94 3.95; H14 -3.52 -1.68 2.37; C15 1.33 1.32 3.00; H16 1.13 1.44 1.89; H17 2.37 0.96 3.06; C18 1.21 2.72 3.66; H19 0.36 3.24 3.17; C20 2.47 3.55 3.44; H21 3.34 3.09 3.95; H22 2.73 3.61 2.36; H23 2.36 4.58 3.81; C24 0.89 2.62 5.15; H25 -0.07 2.09 5.34; H26 0.77 3.62 5.60; H27 1.68 2.10 5.70; C28 0.34 -1.36 5.08; H29 -0.31 -2.22 4.85; H30 -0.07 -0.94 6.02; C31 1.78 -1.85 5.33; H32 1.73 -2.65 6.09; C33 2.40 -2.46 4.07; H34 1.81 -3.31 3.69; H35 3.43 -2.82 4.27; H36 2.47 -1.72 3.25; C37 2.68 -0.75 5.89; H38 2.83 0.05 5.15; H39 3.67 -1.14 6.16; H40 2.24 -0.29 6.79; Cl41 -0.46 -3.09 1.98; Al(s) -1.58 -2.52 0.00; Rh(s) 0.92 -3.52 -0.15"}}, "notes": ["Whatever has over nine atoms other than H is in a wider cell than the rest. Each energy is taken against its own cell's clean slab."], "run_times": ["a search for a fragment's poses with the learned potential PET-MAD (153 atoms): 748 s on 16 vCPUs (AMD EPYC).", "a search for a step's saddles with the learned potential PET-MAD (153 atoms): 2,170 s on 16 vCPUs (AMD EPYC).", "rev-vdW-DF2 search for a saddle and its ends in our DFT code, with the learned potential PET-MAD choosing the steps, 2 runs (153 atoms): 424 to 1,849 s each on 16 vCPUs (Intel Xeon).", "rev-vdW-DF2 relaxation of a slab in our DFT code (112 atoms): 67 s on 16 vCPUs (AMD EPYC).", "rev-vdW-DF2 single point on a slab in our DFT code, with a search for lower electronic states, 3 runs (112 to 153 atoms): 45 to 396 s each on 16 vCPUs (AMD EPYC).", "r²SCAN+rVV10 single point on a slab in our DFT code, with a search for lower electronic states, 2 runs (112 to 153 atoms): 139 to 186 s each on 16 vCPUs (AMD EPYC).", "optB88-vdW single point on a slab in our DFT code, with a search for lower electronic states, 2 runs (112 to 153 atoms): 38 to 127 s each on 16 vCPUs (AMD EPYC, Intel Xeon).", "RPBE single point on a slab in our DFT code, with a search for lower electronic states, 2 runs (112 to 153 atoms): 48 to 59 s each on 16 vCPUs (AMD EPYC).", "searches for saddles and their ends with a learned potential, and not DFT (153 atoms): 29 s on one shared H100.", "rev-vdW-DF2 force constants of an adsorbate by finite differences in our DFT code, 7 runs (153 atoms): 1,011 to 2,307 s each on 16 vCPUs (AMD EPYC)."]}